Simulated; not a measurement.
{"formula": "TiW", "space_group": "Fd-3m", "property": "thermal expansion", "method": {"name": "the quasi-harmonic approximation to first order (Grüneisen's relation), by finite displacements in r²SCAN", "program": "The DFT code for the forces and stresses, with our own scripts for the phonons and their sums", "known_error": "In our test of r²SCAN on 24 metals, mostly elements, the mean coefficient near 300 K was typically 10% from the measured one, and nine in ten were within 27%."}, "notes": ["The phonons are frozen waves at 5 special wavevectors, in supercells of up to 16 atoms, with the crystal pulled and pushed by up to 0.8%.", "The modes and the stiffness are kept as at 0 K, so above 300 K a real crystal's coefficient usually rises further than these do.", "The full quasi-harmonic approximation, which lets the crystal soften as it swells and here, as a simplification, takes each frequency as a straight line in the strain, is no surer than the first order.", "The listed modes are at the volume of 0 K, and their Grüneisen parameters are for pressure from all sides. A single mode's is less sure than a group's, above all at a low frequency.", "Left out are defects, melting and other changes of phase, and any anharmonicity beyond the modes' shift with strain.", "The spins are held in their order of 0 K at every temperature, so the change of volume as that order is lost, as in Invar, is left out too, as is their heat capacity.", "In our test of r²SCAN on magnetic metals, the mean coefficient was 1% too high for Fe, 18% too high for Co, 19% too low for Ni (against values from memory), and 2.4 times the measured one for Cr, which is near its Néel point.", "A mean coefficient is over the directions, and at one temperature unless a range is named. The bulk moduli are Reuss's bound. Those at 0 and 300 K are the static lattice's at those temperatures' volumes, so they have only the softening that comes from swelling. The modes are grouped by frequency, and their Grüneisen parameters are weighted by heat capacity. Those, the thermal pressures and any compliances are at the volume of 0 K with zero-point motion, and the mean coefficient is the thermal pressure over three times the modulus there.", "Wavevectors q are in the reciprocal axes of the conventional cell.", "The values leave out spin–orbit coupling.", "The remaining notes are on the crystal's structure and ground state.", "r²SCAN can give a metal moments that are too large, or that the real one lacks, and can choose the wrong order."], "structure": {"origin_choice": 2, "cell": {"a": 6.366}, "sites": [["Ti", "8a", 0.125, 0.125, 0.125], ["W", "8b", 0.375, 0.375, 0.375]], "relaxed_in": "r²SCAN", "starting_structure": "an ordered model of a disordered alloy, made by putting other elements into a structure from the Materials Project or the Crystallography Open Database and relaxing it with the learned potential PET-OMat"}, "values": {"mean_linear_expansion_at_300_K_1e-6_per_K": 4.6, "mean_linear_expansion_by_temperature_1e-6_per_K": {"100 K": 3.1, "200 K": 4.3, "300 K": 4.6, "400 K": 4.6, "500 K": 4.6, "700 K": 4.6, "1000 K": 4.4, "1300 K": 4.3}, "mean_linear_expansion_from_300_to_1000_K_1e-6_per_K": 4.6, "fully_quasi_harmonic_expansion_at_300_K_1e-6_per_K": 4.7, "electrons_part_of_expansion_1e-6_per_K": -0.2, "mean_gruneisen_parameter_at_300_K": 1.05, "mean_frequency_by_half_of_the_modes_cm-1": {"lower": 117, "upper": 221}, "gruneisen_parameter_by_half_of_the_modes": {"lower": 1.1, "upper": 1.1}, "part_of_mean_expansion_by_half_of_the_modes_1e-6_per_K": {"lower": 2.5, "upper": 2.3}, "thermal_pressure_at_300_K_MPa_per_K": 2.6, "zero_point_swelling_percent_of_volume": 0.18, "volume_at_300_K_Å3_per_atom": 16.2, "density_at_300_K_g_per_cm3": 11.88, "static_bulk_modulus_GPa": 193, "bulk_modulus_at_0_K_GPa": 192, "bulk_modulus_at_300_K_GPa": 190, "heat_capacity_at_constant_pressure_at_300_K_J_per_K_mol_atoms": 24.5, "specific_heat_at_300_K_J_per_g_K": 0.211, "electrons_part_of_heat_capacity_J_per_K_mol_atoms": 0.9, "calculated_wavevectors": [{"at": "q = (1/4, 1/4, 1/4)", "percent_of_zone": 12.5, "modes_as_cm-1_and_gruneisen_parameter": [[52, 0.7], [52, 0.7], [96, 1.8], [131, 1.9], [131, 1.9], [140, 0.3], [184, 1.52], [184, 1.52], [190, 1.16], [251, 0.96], [260, 0.91], [260, 0.91]]}, {"at": "q = (1/2, 0, 0)", "percent_of_zone": 12.5, "modes_as_cm-1_and_gruneisen_parameter": [[56, 1.7], [56, 1.7], [110, 1.2], [135, 1.3], [135, 1.3], [141, 1.2], [190, 2.0], [190, 2.0], [199, 1.02], [238, 0.51], [257, 1.08], [257, 1.08]]}, {"at": "q = (3/4, 1/4, 1/4)", "percent_of_zone": 37.5, "modes_as_cm-1_and_gruneisen_parameter": [[96, 1.0], [100, 0.8], [123, 1.1], [132, 1.1], [136, 1.5], [144, 1.0], [178, 1.68], [180, 1.09], [212, 1.02], [238, 0.89], [251, 1.07], [267, 0.98]]}, {"at": "q = (1/2, 1/2, 0)", "percent_of_zone": 25.0, "modes_as_cm-1_and_gruneisen_parameter": [[87, 0.5], [88, 0.9], [125, 1.2], [127, 1.9], [140, 1.4], [141, 0.6], [172, 0.88], [179, 0.75], [204, 1.16], [242, 1.06], [254, 0.89], [275, 1.09]]}, {"at": "W", "percent_of_zone": 12.5, "modes_as_cm-1_and_gruneisen_parameter": [[118, 0.8], [118, 0.8], [128, 1.8], [128, 1.8], [135, 1.0], [135, 1.0], [183, 1.44], [183, 1.44], [223, 1.03], [223, 1.03], [259, 0.96], [259, 0.96]]}]}, "ground_state": {"method": "r²SCAN", "program": "dft", "energy_above_hull_meV_per_atom": 36, "magnetic_order": "ferromagnetic"}, "notes_on_the_results": {"notes": ["As a check, a set that samples the zone more coarsely (3 special wavevectors, in supercells of up to 16 atoms) gives a mean coefficient of 4.6 × 10⁻⁶/K and a mean Grüneisen parameter of 1.06. Both sets were chosen by the learned potential PET-OMat, which gives 6.7 × 10⁻⁶/K for the mean coefficient, on a structure that the potential relaxed and DFT didn't.", "In the coarser set of wavevectors, the Grüneisen parameters of the groups of modes differ by up to 0.03, and their mean frequencies by up to 1%.", "No mode at these wavevectors has a negative Grüneisen parameter.", "In DFT the crystal has no imaginary mode at the wavevectors that were calculated for these numbers, near the volume that zero-point motion gives it. The electrons are smeared by 0.25 eV, which can hide an instability that comes from states near the Fermi level. The crystal is stable throughout the zone in the learned potential PET-OMat, on a structure that the potential relaxed and DFT didn't.", "A separate calculation of its harmonic spectrum, by frozen waves, found no imaginary mode at its own wavevectors."]}, "run_times": {"this_property": ["The learned potential PET-OMat, relaxation, and quasi-harmonic phonons in supercells (4-atom unit cell): 35 s on 4 vCPUs (AMD EPYC).", "r²SCAN single point, 6 runs (4 atoms, 13×13×13 k-mesh, spin-polarised): 10 to 20 s each on 4 vCPUs (AMD EPYC), summing to 95 s.", "r²SCAN single point, 22 runs (16 atoms, spin-polarised): from 40 s (120 k-points) to 78 s (112 k-points) on 16 vCPUs (AMD EPYC), summing to 21 min.", "Together these used 5.8 vCPU-hours."]}}